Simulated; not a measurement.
{"formula": "La2Fe7", "space_group": "R-3m", "property": "magnetic ground state among collinear orders", "method": {"name": "r²SCAN", "program": "dft", "known_error": "On metals of V to Ni other than oxides and halides in our tests, it told rightly whether a magnet has a net moment or is an antiferromagnet in 82 of 96, made strong magnets' net moments 14% too large on average, and gave moments to 13 of 22 that have no magnetic order. Its competing phases and elements may have used any of our builds. Put on one zero, their energies agreed within 0.13 meV per atom in nine of ten, but about one magnetic run in fifty ended in another state."}, "notes": ["The moments are spins alone, and a site's is that within a sphere whose radius is about 0.4 of its atom's shortest bond.", "A label such as La1 counts that element's sites, in the structure's order.", "Moments that are too large can reverse the polarisation's sign, as they do in iron.", "r²SCAN puts the magnetic metals Cr, Fe and Co too low in energy beside many of their compounds, so one that has been made can seem unstable, most of all where that element is among its competing phases.", "In our tests r²SCAN made most magnetic metals' net moments too large, a few by over half. A weak moment can be several times too large, and even a large one may not be real."], "caution": "Some of these results are doubtful; see the notes after them.", "structure": {"cell": {"a": 5.257, "c": 37.2}, "sites": [["La", "6c", 0, 0, 0.3515], ["La", "6c", 0, 0, 0.4487], ["Fe", "3a", 0, 0, 0], ["Fe", "6c", 0, 0, 0.1127], ["Fe", "6c", 0, 0, 0.2214], ["Fe", "9d", 0.5, 0, 0.5], ["Fe", "18h", 0.1628, 0.8372, 0.9412]], "relaxed_in": "r²SCAN", "starting_structure": "a guess, made by putting other elements into another crystal's structure, and relaxing or resizing it with learned potentials"}, "values": {"magnetic_order": "ferromagnetic", "kind_of_order_is_decided_in_this_method": true, "net_moment_μB_per_formula_unit": 16.4, "magnetisation_T": 1.29, "site_moments_μB": {"La1": -0.42, "La2": -0.37, "Fe1": 2.7, "Fe2": 2.78, "Fe3": 2.76, "Fe4": 2.76, "Fe5": 2.72}, "spin_polarisation_at_fermi_level_percent": -63, "list_of_orders": [{"order": "parallel spins", "energy_meV_per_magnetic_atom": 0}, {"order": "spins opposed in none of the Fe2–Fe5 pairs at 2.49 Å, none of the Fe3–Fe5 pairs at 2.51 Å, none of the Fe2–Fe4 pairs at 2.52 Å and half of the Fe1–Fe5 pairs at 2.64 Å", "energy_meV_per_magnetic_atom": 35}, {"order": "spins opposed in none of the Fe2–Fe5 pairs at 2.49 Å, none of the Fe3–Fe5 pairs at 2.51 Å, none of the Fe2–Fe4 pairs at 2.52 Å and all of the Fe1–Fe5 pairs at 2.64 Å", "energy_meV_per_magnetic_atom": 69}, {"order": "spins opposed in all of the Fe2–Fe5 pairs at 2.49 Å, all of the Fe3–Fe5 pairs at 2.51 Å, none of the Fe2–Fe4 pairs at 2.52 Å and none of the Fe1–Fe5 pairs at 2.64 Å", "energy_meV_per_magnetic_atom": 112}]}, "ground_state": {"method": "r²SCAN", "program": "dft", "energy_above_hull_meV_per_atom": 144}, "notes_on_the_results": {"notes": ["By their coarse meshes of k-points, the list's energies can be several meV off.", "The polarisation is averaged over about 0.1 eV, and is negative since it favours the minority spin.", "The opposed moments on La are too small to count in the order's name, and over 0.5 μB they would make it ferrimagnetic.", "This is the lowest state found from 22 collinear starts. The list's distances and energies, per Fe, are from rougher runs with fewer k-points, on the structure relaxed from parallel spins. With the two compared states relaxed and with the full k-points, the best other state lies 25 meV per Fe higher. The list leaves out further states, from +72 up.", "The best other state, which lay at +35 meV per Fe in the rougher runs, has relaxed into a structure that differs from the ground state's by a strain of up to 1.5% and shifts of up to 0.20 Å. A start with parallel spins that is relaxed from there reaches no clearly lower form."]}}